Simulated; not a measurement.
{"formula": "FeGe(OH)6", "space_group": "P-1", "property": "relaxed structure and ground state", "method": {"name": "RPBE", "program": "dft", "in_general": "The crystal is relaxed with density functional theory in a plane-wave PAW code, using RPBE, a GGA functional, with spin. DFT starts from a learned potential's guess (PET-MAD or PET-OMat) where that lies near the starting structure, and from the starting structure too where the guess goes far. A few collinear magnetic orders are tried wherever a moment survives, and the relaxation keeps the starting symmetry unless such an order lowers it. All this is at 0 K, for perfectly ordered crystals, without zero-point energy, spin–orbit coupling, a Hubbard U or long-range dispersion forces.", "caveats": ["The real crystal is in P4₂/n, with its H disordered. This is an ordered model of it."]}, "structure": {"cell": {"a": 7.675, "b": 7.749, "c": 7.777, "alpha": 90.22, "beta": 90.28, "gamma": 90.24}, "sites": [["Fe", "1a", 0, 0, 0], ["Fe", "1e", 0.5, 0.5, 0], ["Fe", "1f", 0.5, 0, 0.5], ["Fe", "1g", 0, 0.5, 0.5], ["Ge", "1b", 0, 0, 0.5], ["Ge", "1c", 0, 0.5, 0], ["Ge", "1d", 0.5, 0, 0], ["Ge", "1h", 0.5, 0.5, 0.5], ["O", "2i", 0.0558, 0.4301, 0.7677], ["O", "2i", 0.069, 0.0702, 0.7311], ["O", "2i", 0.0791, 0.7345, 0.9431], ["O", "2i", 0.0819, 0.766, 0.5482], ["O", "2i", 0.233, 0.0646, 0.4233], ["O", "2i", 0.2364, 0.4372, 0.0723], ["O", "2i", 0.2642, 0.0772, 0.0593], ["O", "2i", 0.2666, 0.4263, 0.4312], ["O", "2i", 0.4183, 0.5496, 0.7327], ["O", "2i", 0.4218, 0.9468, 0.7652], ["O", "2i", 0.433, 0.7687, 0.0684], ["O", "2i", 0.4403, 0.7341, 0.4341], ["H", "2i", 0.0608, 0.3021, 0.7612], ["H", "2i", 0.0899, 0.7372, 0.8173], ["H", "2i", 0.1925, 0.0358, 0.7398], ["H", "2i", 0.2038, 0.7635, 0.5089], ["H", "2i", 0.237, 0.0569, 0.2965], ["H", "2i", 0.239, 0.4421, 0.1998], ["H", "2i", 0.2616, 0.2053, 0.0556], ["H", "2i", 0.2633, 0.299, 0.4393], ["H", "2i", 0.2967, 0.509, 0.7337], ["H", "2i", 0.3077, 0.76, 0.0386], ["H", "2i", 0.4092, 0.8206, 0.7623], ["H", "2i", 0.439, 0.7363, 0.3074]], "relaxed_in": "RPBE", "starting_structure": "one from the Crystallography Open Database (Ross et al., American Mineralogist, 1988), to which we added H by geometry", "before_relaxation": {"space_group": "P1", "cell": {"a": 7.488, "b": 7.594, "c": 7.594, "alpha": 90, "beta": 90, "gamma": 90}, "sites": [["Fe", "1a", 0, 0, 0], ["Fe", "1a", 0, 0.5, 0.5], ["Fe", "1a", 0.5, 0, 0.5], ["Fe", "1a", 0.5, 0.5, 0], ["Ge", "1a", 0, 0, 0.5], ["Ge", "1a", 0, 0.5, 0], ["Ge", "1a", 0.5, 0, 0], ["Ge", "1a", 0.5, 0.5, 0.5], ["O", "1a", 0.065, 0.073, 0.268], ["O", "1a", 0.065, 0.427, 0.232], ["O", "1a", 0.083, 0.733, 0.057], ["O", "1a", 0.083, 0.767, 0.443], ["O", "1a", 0.233, 0.063, 0.579], ["O", "1a", 0.233, 0.437, 0.921], ["O", "1a", 0.267, 0.079, 0.937], ["O", "1a", 0.267, 0.421, 0.563], ["O", "1a", 0.417, 0.557, 0.267], ["O", "1a", 0.417, 0.943, 0.233], ["O", "1a", 0.435, 0.732, 0.573], ["O", "1a", 0.435, 0.768, 0.927], ["O", "1a", 0.565, 0.232, 0.073], ["O", "1a", 0.565, 0.268, 0.427], ["O", "1a", 0.583, 0.057, 0.767], ["O", "1a", 0.583, 0.443, 0.733], ["O", "1a", 0.733, 0.579, 0.437], ["O", "1a", 0.733, 0.921, 0.063], ["O", "1a", 0.767, 0.563, 0.079], ["O", "1a", 0.767, 0.937, 0.421], ["O", "1a", 0.917, 0.233, 0.557], ["O", "1a", 0.917, 0.267, 0.943], ["O", "1a", 0.935, 0.573, 0.768], ["O", "1a", 0.935, 0.927, 0.732], ["H", "1a", 0.0227, 0.1965, 0.2717], ["H", "1a", 0.098, 0.7688, 0.3135], ["H", "1a", 0.1963, 0.4359, 0.2196], ["H", "1a", 0.2124, 0.7271, 0.0308], ["H", "1a", 0.216, 0.0491, 0.7075], ["H", "1a", 0.2178, 0.462, 0.7939], ["H", "1a", 0.2824, 0.2997, 0.5176], ["H", "1a", 0.2879, 0.2068, 0.9522], ["H", "1a", 0.2896, 0.9767, 0.2244], ["H", "1a", 0.303, 0.7289, 0.5668], ["H", "1a", 0.4159, 0.6869, 0.2785], ["H", "1a", 0.4747, 0.7769, 0.803], ["H", "1a", 0.5237, 0.2194, 0.1962], ["H", "1a", 0.5886, 0.3134, 0.7201], ["H", "1a", 0.6963, 0.2832, 0.4233], ["H", "1a", 0.7091, 0.021, 0.7825], ["H", "1a", 0.7216, 0.7069, 0.4594], ["H", "1a", 0.726, 0.7974, 0.0222], ["H", "1a", 0.7762, 0.9521, 0.2918], ["H", "1a", 0.7836, 0.5463, 0.2072], ["H", "1a", 0.7914, 0.2798, 0.9815], ["H", "1a", 0.8034, 0.5682, 0.7798], ["H", "1a", 0.9015, 0.2142, 0.6851], ["H", "1a", 0.9726, 0.8023, 0.7243]]}}, "values": {"volume_Å3_per_atom": 8.26, "density_g_per_cm3": 3.31, "formation_energy_eV_per_atom": -0.985, "band_gap_eV": 0.48, "least_direct_gap_eV": 0.51, "magnetic_order": "ferrimagnetic", "net_spin_moment_μB_per_formula_unit": 2.0, "largest_atomic_spin_moment_μB": 3.45}, "notes_on_the_results": {"notes": ["Relaxed FeGe(OH)₆: space group P-1, 56 atoms in the primitive cell, 8.26 Å³ per atom, 3.31 g/cm³", "The crystal began in space group P1 with 56 atoms in the primitive cell, and ended within 0.03 Å of this higher symmetry.", "Neighbours: Fe1, Fe2, Fe3 and Fe4 have 6 O at 2.16 to 2.23 Å [FeO₆ octahedron, angles 85 to 95°]. Ge1, Ge2, Ge3 and Ge4 have 6 O at 1.93 to 1.97 Å [GeO₆ octahedron]. O1, O2, O3, O4, O5, O6, O7, O8, O9, O10, O11 and O12 have 1 H at 0.98 to 0.99 Å, 1 Ge at 1.93 to 1.97 Å and 1 Fe at 2.16 to 2.23 Å (Ge–O–Fe 136 to 141°). H1, H3, H4, H5, H6, H7, H8, H9, H10 and H12 have 1 O at 0.98 to 0.99 Å, and face 1 O at 1.81 to 1.96 Å (O–H···O 170 to 175°). H2 and H11 have 1 O at 0.98 Å, and face 1 O at 2.11 Å (O–H···O 171 to 172°). The shortest Fe–Ge distance is 3.84 Å.", "DFT ends in this structure both from the starting structure and from a learned potential's guess.", "Formation energy: −0.985 eV per atom, from ferromagnetic bcc Fe (space group Im-3m), Ge (space group Fd-3m), O₂ molecules and H₂ molecules.", "Magnetism: undecided, since the lowest states are too close to rank with confidence. One has a net moment of 4.0 μB per formula unit, and the results here are for another, which is ferrimagnetic, with a net moment of 2.00 μB per formula unit (μ₀M = 0.202 T). Spins are opposed in all of the Fe1–Fe2 pairs at 5.44 Å and in none of the Fe3–Fe4 pairs at 5.44 Å. The moments within atomic spheres, whose radii are about 0.4 of each atom's shortest bond and so grow with it, are Fe4 3.45, Fe1 −3.42, Fe2 3.43, Fe3 3.43 μB.", "This is the lowest state found from 33 collinear starts. On the structure relaxed from parallel spins, rougher runs with fewer k-points give the states these energies in meV per Fe, by the share of pairs that are opposed: this order (none of Fe3–Fe4 at 5.44 Å, all of Fe1–Fe2 at 5.44 Å, none of Fe2–Fe4 at 5.45 Å and none of Fe3–Fe4 at 5.47 Å), −0.2; parallel, 0; none of Fe3–Fe4 at 5.44 Å, all of Fe1–Fe2 at 5.44 Å, all of Fe2–Fe4 at 5.45 Å and none of Fe3–Fe4 at 5.47 Å, +0.1; all of Fe3–Fe4 at 5.44 Å, all of Fe1–Fe2 at 5.44 Å, none of Fe2–Fe4 at 5.45 Å and all of Fe3–Fe4 at 5.47 Å, +0.2. With each relaxed and with the full k-points, this state lies 0.3 meV per Fe below parallel spins. The gap depends on the order: in RPBE and on the same k-points, the other state, with a net moment of 4.0 μB per formula unit, has a gap that is 0.16 eV narrower. The list leaves out further states, from +0.1 up.", "Band gap (RPBE): 0.48 eV, from the top of the valence bands at the zone-boundary point k = (−0.5, 0.5, 0.5) in the minority spin to the bottom of the conduction bands at the zone-boundary point k = (0, 0.5, −0.5) in the other. The least direct gap within one spin is 0.51 eV, at the zone-boundary point k = (0.5, 0, 0). Here k is in the reciprocal axes of the conventional cell."]}, "run_times": {"this_calculation": ["The learned potential PET-OMat, first guess at the structure, which DFT may not use (56 atoms): 25 s on 4 vCPUs (AMD EPYC).", "RPBE single point, 47 runs: from 10 s (56 atoms, 36 k-points, light settings) to 3.5 min (112 atoms, 60 k-points, spin-polarised) on 16 vCPUs, summing to 46 min.", "RPBE relaxation, 7 runs (spin-polarised): from 93 s (56 atoms, 3×3×3 k-mesh, 6 steps) to 9.8 min (112 atoms, 60 k-points, 2 steps) on 16 vCPUs, summing to 33 min.", "RPBE single point with band energies, 2 runs (56 atoms, 120 k-points, spin-polarised): 6.7 min (bands at 82 k-points) and 7.3 min (bands at 177 k-points) on 16 vCPUs (Intel Xeon).", "Together these used 25 vCPU-hours."]}}